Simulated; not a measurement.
{"formula": "LiCaPdF6", "space_group": "P4_2nm", "property": "band gap", "method": {"name": "HSE06, without phonons or spin–orbit coupling", "program": "dft", "known_error": "In our one test on a magnet of a 4d or 5d metal HSE06's gap was about 2 eV wider than the measured one, and in 44 magnetic insulators of 3d metals it missed by 0.7 eV on average."}, "notes": ["Excitations within a partly filled d shell can absorb light far below this gap.", "The remaining notes are on the crystal's structure and ground state.", "r²SCAN can choose the wrong magnetic order, or give one to a crystal that really has none."], "caution": "The crystal's structure or ground state is in some doubt; see the notes after the results.", "values": {"band_gap_eV": 2.63, "gap_type": "direct", "valence_top_at": "A", "conduction_bottom_at": "A", "least_direct_gap_eV": 2.63, "sizes_of_the_largest_moments_within_atomic_spheres_μB": {"Pd": 0.62}}, "structure": {"cell": {"a": 4.852, "c": 9.979}, "sites": [["Li", "2a", 0, 0, 0], ["Ca", "2a", 0, 0, 0.3482], ["Pd", "2a", 0, 0, 0.6777], ["F", "4c", 0.1818, 0.1818, 0.8451], ["F", "4c", 0.2061, 0.2061, 0.5235], ["F", "4c", 0.2184, 0.2184, 0.1744]], "relaxed_in": "r²SCAN", "starting_structure": "a calculated one from the Alexandria database"}, "ground_state": {"method": "r²SCAN", "program": "dft", "energy_above_hull_meV_per_atom": 69, "band_gap_eV": 0.91, "magnetic_order": "ferromagnetic", "kind_of_order_is_decided_in_this_method": false}, "notes_on_the_results": {"notes": ["Both edges belong to the majority spin.", "The valence bands are as high at M, to within 0.01 eV.", "The remaining notes are on the crystal's structure and ground state.", "The magnetic order is undecided, since the lowest states are too close to rank with confidence."]}, "run_times": {"this_property": ["HSE06 single point with band energies (18 atoms, 75 k-points, bands at 7 k-points, spin-polarised): 50 s on 16 vCPUs (AMD EPYC)."]}}